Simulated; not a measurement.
{"formula": "Sb3AsS6", "space_group": "P2_1/m", "property": "electric field gradients and quadrupole couplings", "method": {"name": "r²SCAN+rVV10", "program": "dft", "known_error": "In our tests on 74 crystals, 83 quadrupole couplings of various elements lay typically 10% from the measured ones, and within 25% four times in five, though small ones can be far off."}, "notes": ["The gradients are for atoms at rest. Vzz is the tensor's principal value of largest size. A coupling is the size of eQVzz/h, for the isotope's tabulated quadrupole moment Q (Stone, IAEA, INDC(NDS)-0833, 2021). A site's number counts its element's sites in the structure's order.", "Spin–orbit coupling is left out, which can move the gradients at and beside Sb. In our tests it moved some heavy elements' by next to nothing, and Bi's in Bi₂Se₃ by over half."], "caution": "Some of these results are doubtful; see the notes after them.", "values": {"sites": {"Sb1": {"Vzz_1e21_V_per_m2": -22.1, "asymmetry": 0.13, "isotope": "121Sb", "quadrupole_coupling_size_MHz": 290, "highest_NQR_line_MHz": 86.6}, "Sb2": {"Vzz_1e21_V_per_m2": -29.4, "asymmetry": 0.1, "isotope": "121Sb", "quadrupole_coupling_size_MHz": 385, "highest_NQR_line_MHz": 115}, "Sb3": {"Vzz_1e21_V_per_m2": 8.44, "asymmetry": 0.42, "isotope": "121Sb", "quadrupole_coupling_size_MHz": 111, "highest_NQR_line_MHz": 32.2}, "As": {"Vzz_1e21_V_per_m2": -12.5, "asymmetry": 0.09, "Vzz_axis": "at 39° to its shortest bond (to S)", "isotope": "75As", "quadrupole_coupling_size_MHz": 94.3, "highest_NQR_line_MHz": 47.2}, "S1": {"Vzz_1e21_V_per_m2": -7.64, "asymmetry": 0.15, "isotope": "33S", "quadrupole_coupling_size_MHz": 12.8, "highest_NQR_line_MHz": 6.43}, "S2": {"Vzz_1e21_V_per_m2": 6.59, "asymmetry": 0.8, "isotope": "33S", "quadrupole_coupling_size_MHz": 11.1, "highest_NQR_line_MHz": 6.09}, "S3": {"Vzz_1e21_V_per_m2": 10.2, "asymmetry": 0.53, "isotope": "33S", "quadrupole_coupling_size_MHz": 17.1, "highest_NQR_line_MHz": 8.95}, "S4": {"Vzz_1e21_V_per_m2": -17.5, "asymmetry": 0.58, "isotope": "33S", "quadrupole_coupling_size_MHz": 29.3, "highest_NQR_line_MHz": 15.5}, "S5": {"Vzz_1e21_V_per_m2": 4.39, "asymmetry": 0.93, "isotope": "33S", "quadrupole_coupling_size_MHz": 7.37, "highest_NQR_line_MHz": 4.19}, "S6": {"Vzz_1e21_V_per_m2": 9.78, "asymmetry": 0.21, "isotope": "33S", "quadrupole_coupling_size_MHz": 16.4, "highest_NQR_line_MHz": 8.26}}}, "structure": {"cell": {"a": 11.355, "b": 3.761, "c": 11.848, "beta": 102.1}, "sites": [["Sb", "2e", 0.0616, 0.25, 0.1459], ["Sb", "2e", 0.4484, 0.25, 0.6696], ["Sb", "2e", 0.8478, 0.25, 0.4209], ["As", "2e", 0.6818, 0.25, 0.9557], ["S", "2e", 0.1076, 0.25, 0.4256], ["S", "2e", 0.114, 0.25, 0.9549], ["S", "2e", 0.2736, 0.25, 0.7514], ["S", "2e", 0.4476, 0.25, 0.111], ["S", "2e", 0.6315, 0.25, 0.4755], ["S", "2e", 0.7678, 0.25, 0.7962]], "relaxed_in": "r²SCAN+rVV10", "starting_structure": "a calculated one from the Alexandria database"}, "ground_state": {"method": "r²SCAN+rVV10", "program": "dft", "energy_above_hull_meV_per_atom": 73, "magnetic_order": "none"}, "notes_on_the_results": {"notes": ["By Löwdin's projections, As's p orbital along the axis of Vzz holds 0.98 electrons, and the two across it 0.82 each on average. These counts move charge from anions to cations, so they compare only between sites with like neighbours, and to about 0.03 electron. In our tests an imbalance of under 0.2 electron followed the gradient poorly.", "Where the asymmetry is near 1, Vzz's sign and axis say little.", "The remaining notes are on the crystal's structure and ground state.", "The crystal's relaxation moved far from the starting structure.", "Started from a learned potential's guess instead, DFT relaxes the crystal into another form, with space group P2_1/m and 25.17 Å³ per atom, which is 9 meV per atom lower.", "Another structure of this formula, one from the Materials Project in space group Pmc2_1, lies 52 meV per atom below the crystal.", "In r²SCAN+rVV10, a gap as narrow as this crystal's is often half the real one, or less."]}, "run_times": {"this_property": ["r²SCAN+rVV10 single point with electric field gradients (20 atoms, 90 k-points): 14 s on 16 vCPUs (AMD EPYC).", "r²SCAN+rVV10 single point (20 atoms, 90 k-points): 17 s on 16 vCPUs (AMD EPYC).", "Together these used 8.3 vCPU-minutes."]}}